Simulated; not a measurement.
{"formula": "TmZnSn2", "space_group": "P4/nmm", "property": "plasma frequency and Fermi velocity", "method": {"name": "r²SCAN", "program": "Our DFT code and BoltzTraP2 26.3.1", "known_error": "In our tests on 28 metals, its plasma frequencies missed the measured ones by 13% in the median and were mostly too high, most of all in the magnets Fe and FeSn, at 1.7 and 2.6 times the measured."}, "notes": ["BoltzTraP2 interpolated the bands from 720 irreducible k-points. The sums over the Fermi surface are at 300 K, without spin–orbit coupling. The plasma frequency is Drude's, unscreened. All electrons are taken to have one mean free path λ, which isn't calculated. Correlations that make electrons heavier are left out.", "The remaining notes are on the crystal's structure and ground state.", "Tm is calculated as trivalent, with its 4f electrons held in the core, so their moment and levels are left out. Its PAW file is pslibrary's, regenerated with an added f projector that was set by agreement with VASP.", "r²SCAN puts grey tin, the reference for Sn, about 0.1 eV per atom too far below white tin, the metal (against the real difference in Mehl et al., arXiv:2010.07168). So a metal's formation energy can be about 0.1 eV too high for each Sn atom, as our fit to measured intermetallics also finds, with a wide scatter. That changes its energy above the hull only where elemental Sn is a competing phase.", "The ground state's values with spin–orbit coupling are our DFT code's without it, plus the changes that VASP finds in r²SCAN, since our DFT code can't add it with our PAW files that hold 4f electrons in the core."], "structure": {"origin_choice": 2, "cell": {"a": 4.3, "c": 9.745}, "sites": [["Tm", "2c", 0.25, 0.25, 0.2496], ["Zn", "2a", 0.75, 0.25, 0], ["Sn", "2b", 0.75, 0.25, 0.5], ["Sn", "2c", 0.25, 0.25, 0.8179]], "relaxed_in": "r²SCAN", "starting_structure": "a calculated one from the Materials Project"}, "values": {"plasma_frequency_eV": 5.44, "rms_fermi_velocity_1e5_m_per_s": 8.38, "resistivity_times_mean_free_path_1e-16_ohm_m2": 14.8, "lowest_plasma_frequency_eV": 4.22, "highest_plasma_frequency_eV": 5.96, "resistivity_times_mean_free_path_along_best_axis_1e-16_ohm_m2": 12.8, "resistivity_times_mean_free_path_along_worst_axis_1e-16_ohm_m2": 21.6}, "ground_state": {"method": "r²SCAN", "program": "our DFT code", "energy_above_hull_meV_per_atom": 33, "magnetic_order_without_4f_moments": "none"}, "notes_on_the_results": {"notes": ["The plasma frequency is 5.96 eV in the ab plane and 4.22 along c, with a root mean square of 5.44. On their own k-mesh, these sums have 0.36 states per eV and atom at the Fermi level.", "The resistivity times λ is 12.8 × 10⁻¹⁶ Ω m² in the ab plane and 21.6 along c, with a harmonic mean of 14.8."]}, "run_times": {"this_property": ["Our DFT code, r²SCAN single point with band energies, 2 runs (8 atoms, 256 k-points): 14 s (bands at 50 k-points) and 19 s (bands at 126 k-points) on 4 vCPUs (AMD EPYC).", "Our DFT code, r²SCAN single point with band energies, 5 runs (8 atoms, 256 k-points): from 9 s (bands at 288 k-points) to 20 s (bands at 320 k-points) on 16 vCPUs (AMD EPYC), summing to 74 s.", "BoltzTraP2, band interpolation and Boltzmann transport, 4 runs (8 atoms, 4 bands): from 7 s (50 irreducible k-points) to 15 s (720 irreducible k-points) on 4 vCPUs (Intel Xeon), summing to 43 s.", "Together these used 25 vCPU-minutes."]}}